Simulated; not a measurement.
{"formula": "BaAl2Sb2O7", "space_group": "R32", "property": "electric field gradients and quadrupole couplings", "method": {"name": "r²SCAN", "program": "dft", "known_error": "In our tests on 74 crystals, 83 quadrupole couplings of various elements lay typically 10% from the measured ones, and within 25% four times in five, though small ones can be far off."}, "notes": ["The gradients are for atoms at rest. Vzz is the tensor's principal value of largest size. A coupling is the size of eQVzz/h, for the isotope's tabulated quadrupole moment Q (Stone, IAEA, INDC(NDS)-0833, 2021). A site's number counts its element's sites in the structure's order.", "Spin–orbit coupling is left out, which can move the gradients at and beside Sb. In our tests it moved some heavy elements' by next to nothing, and Bi's in Bi₂Se₃ by over half.", "The remaining notes are on the crystal's structure and ground state.", "The gap in r²SCAN is typically 20 to 30% too narrow, by our tests."], "structure": {"cell": {"a": 5.46, "c": 24.023}, "sites": [["Ba", "3a", 0, 0, 0], ["Al", "6c", 0, 0, 0.4286], ["Sb", "6c", 0, 0, 0.2205], ["O", "3b", 0, 0, 0.5], ["O", "18f", -0.0001, 0.5901, 0.0691]], "relaxed_in": "r²SCAN", "starting_structure": "a calculated one from the Materials Project"}, "values": {"sites": {"Ba": {"Vzz_1e21_V_per_m2": -1.98, "asymmetry": 0.0, "isotope": "137Ba", "quadrupole_coupling_size_MHz": 11.3, "highest_NQR_line_MHz": 5.65}, "Al": {"Vzz_1e21_V_per_m2": -0.65, "asymmetry": 0.0, "isotope": "27Al", "quadrupole_coupling_size_MHz": 2.3, "highest_NQR_line_MHz": 0.69}, "Sb": {"Vzz_1e21_V_per_m2": -34.5, "asymmetry": 0.0, "Vzz_axis": "along c", "isotope": "121Sb", "quadrupole_coupling_size_MHz": 453, "highest_NQR_line_MHz": 136}, "O1": {"Vzz_1e21_V_per_m2": 3.26, "asymmetry": 0.0, "isotope": "17O", "quadrupole_coupling_size_MHz": 2.02, "highest_NQR_line_MHz": 0.605}, "O2": {"Vzz_1e21_V_per_m2": 7.0, "asymmetry": 0.41, "isotope": "17O", "quadrupole_coupling_size_MHz": 4.33, "highest_NQR_line_MHz": 1.26}}}, "ground_state": {"method": "r²SCAN", "program": "dft", "energy_above_hull_meV_per_atom": 1, "magnetic_order": "none"}, "notes_on_the_results": {"notes": ["By Löwdin's projections, Sb's p orbital along the axis of Vzz holds 0.90 electrons, and the two across it 0.53 each on average. These counts move charge from anions to cations, so they compare only between sites with like neighbours, and to about 0.03 electron. They can explain a change of tens of percent in a gradient, but no smaller one."]}, "run_times": {"this_property": ["r²SCAN single point with electric field gradients (12 atoms, 196 k-points): 19 s on 4 vCPUs (Intel Xeon).", "r²SCAN single point (12 atoms, 196 k-points): 21 s on 4 vCPUs (AMD EPYC).", "Together these used 2.7 vCPU-minutes."]}}